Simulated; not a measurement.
{"formula": "Cs2US4", "space_group": "I4/mmm", "property": "band gap", "method": {"name": "HSE06, without phonons or spin–orbit coupling, but for the values that name the coupling", "program": "dft", "known_error": "In our three tests on gaps that end in an empty f level, HSE06 without spin–orbit coupling lay 0 to 1.1 eV above the measured optical gap."}, "notes": ["The change that spin–orbit coupling makes to the gap is from HSE06 made self-consistent with it.", "Coordinates of k are in the reciprocal axes of the conventional cell.", "The remaining notes are on the crystal's structure and ground state.", "The ground state's two gaps alone don't show whether spin–orbit coupling has inverted the bands."], "values": {"band_gap_eV": 1.4, "gap_type": "direct", "valence_top_at": "zone-boundary point k = (0.5, 0.5, 0)", "conduction_bottom_at": "zone-boundary point k = (0.5, 0.5, 0)", "least_direct_gap_eV": 1.4, "band_gap_with_spin_orbit_eV": 1.01, "least_direct_gap_with_spin_orbit_eV": 1.01}, "structure": {"cell": {"a": 5.192, "c": 17.136}, "sites": [["Cs", "4e", 0, 0, 0.3507], ["U", "2a", 0, 0, 0], ["S", "4c", 0, 0.5, 0], ["S", "4e", 0, 0, 0.1428]], "relaxed_in": "r²SCAN+rVV10", "starting_structure": "a calculated one from the Alexandria database"}, "ground_state": {"method": "r²SCAN+rVV10", "program": "dft", "energy_above_hull_meV_per_atom": 0, "band_gap_eV": 0.74, "band_gap_with_spin_orbit_eV": 0.39, "magnetic_order": "none"}, "run_times": {"this_property": ["HSE06 single point with band energies (7 atoms, 64 k-points, bands at 2 k-points): 11 min on 16 vCPUs (Intel Xeon).", "HSE06+SOC single point (7 atoms, 64 k-points): 26 min on 16 vCPUs (Intel Xeon).", "Together these used 9.9 vCPU-hours."]}}